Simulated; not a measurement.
{"formula": "Tl(NH3)2F", "space_group": "C2/c", "property": "effective masses", "method": {"name": "r²SCAN+rVV10 without spin–orbit coupling or phonons, as the bare bands' conductivity masses, averaged over each edge's carriers at 300 K", "program": "The DFT code and BoltzTraP2 26.3.1", "known_error": "In our tests against HSE06 with spin–orbit coupling, r²SCAN's mean masses were 8% off for the electrons of 12 semiconductors and 13% off for the holes of nine, which were mostly too light."}, "notes": ["A carrier's mass is the harmonic mean over directions.", "The distance to the next band is the least at one k-point, among the states within 0.1 eV of the edge.", "Spin–orbit coupling on its heavy atoms can change the masses markedly.", "Coordinates of k are in the reciprocal axes of the conventional cell.", "The remaining notes are on the crystal's structure and ground state.", "Without spin–orbit coupling, the gap in r²SCAN+rVV10 of a halide of Tl or Pb is typically about 10% too narrow.", "With spin–orbit coupling a gap in r²SCAN+rVV10 is usually too narrow, so it needn't be nearer the real one than the gap without."], "structure": {"cell": {"a": 8.597, "b": 9.502, "c": 5.174, "beta": 100.18}, "sites": [["Tl", "4e", 0, 0.1583, 0.25], ["N", "8f", 0.1856, 0.3666, 0.1913], ["H", "8f", 0.1327, 0.3607, 0.9986], ["H", "8f", 0.1749, 0.4652, 0.2605], ["H", "8f", 0.1973, 0.1595, 0.7895], ["F", "4e", 0, 0.7514, 0.25]], "relaxed_in": "r²SCAN+rVV10", "starting_structure": "a calculated one from the Alexandria database"}, "values": {"electron_mass_mₑ": 0.93, "electron_masses_by_direction_mₑ": {"along b": 0.58, "at 18° from [10−1]": 0.87, "at 10° from [101]": 2.8}, "electron_density_of_states_mass_mₑ": 1.2, "effective_density_of_conduction_states_at_300_K_per_cm3": 3.3e+19, "conduction_bottom_at": "zone-boundary point k = (0, 1, 0)", "distance_to_the_next_conduction_band_eV": 1.12, "hole_mass_mₑ": 1.4, "hole_masses_by_direction_mₑ": {"along b": 0.8, "at 12° from the normal to the bc plane": 1.5, "at 12° from c": 6.0}, "hole_density_of_states_mass_mₑ": 2.7, "effective_density_of_valence_states_at_300_K_per_cm3": 1.1e+20, "valence_top_at": "near k = (0.12, 1, −0.18)", "distance_to_the_next_valence_band_eV": 0.46}, "ground_state": {"method": "r²SCAN+rVV10", "program": "dft", "energy_above_hull_meV_per_atom": 33, "magnetic_order": "none"}, "run_times": {"this_property": ["r²SCAN+rVV10 single point with band energies, 5 runs (20 atoms, 48 k-points): from 5 s (bands at 89 k-points) to 15 s (bands at 254 k-points) on 16 vCPUs, summing to 40 s.", "r²SCAN+rVV10 single point with band energies (20 atoms, 48 k-points, bands at 1 k-point): 7 s on 4 vCPUs (Intel Xeon).", "BoltzTraP2, band interpolation and Boltzmann transport (20 atoms, 3 bands, 590 irreducible k-points): 5 s on 4 vCPUs (Intel Xeon).", "Together these used 11 vCPU-minutes."]}}